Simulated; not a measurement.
{"formula": "KNaMnO2", "space_group": "Cccm", "property": "electronic permittivity and Born charges", "method": {"name": "HSE06 perturbation theory, with the ions held, on the structure from r²SCAN+U (U = 1.7 eV on Mn), in its magnetic order", "program": "dft", "known_error": "In our tests of HSE06 on 15 magnetic insulators, beside four in which it gave no value or didn't finish, the electronic permittivity was typically 6% from the measured one, and no crystal's mean error was much over 10%, except in two compounds of Eu, whose values were 20 and 51% too high."}, "notes": ["The indices and the reflectance, at normal incidence, hold well below the gap and above the vibrations, and the polarisability is by Clausius and Mossotti's relation. A single permittivity is a mean over directions, and the single index and the reflectance follow from the mean electronic permittivity. The principal indices are listed lowest first, and the birefringence is their spread.", "Tensors have x along a and y in the plane of a and b, and a Born tensor is that of the atom at its site's listed position, with a row for each direction of the field. An element's sites are numbered in the structure's order.", "The structure's stability wasn't tested in HSE06.", "The remaining notes are on the crystal's structure and ground state.", "In our tests on oxides of divalent Mn or Ni, the gap in r²SCAN with a U was mostly too narrow, by up to 1.8 eV.", "r²SCAN+U can choose the wrong magnetic order, or give one to a crystal that really has none."], "values": {"electronic_permittivity": 3.1, "refractive_index": 1.76, "principal_refractive_indices": [1.723, 1.774, 1.78], "birefringence": 0.057, "reflectance_below_the_gap": 0.076, "electronic_polarisability_Å3_per_formula_unit": 7.6, "electronic_permittivity_tensor": [[3.17, 0, 0], [0, 2.97, 0], [0, 0, 3.15]], "born_charges_e": [{"site": "K1", "mean": 1.11, "tensor": [[1.1, 0, 0], [0, 1.2, 0], [0, 0, 1.04]]}, {"site": "K2", "mean": 1.21, "tensor": [[1.29, -0.02, 0], [-0.01, 1.06, 0], [0, 0, 1.26]]}, {"site": "Na", "mean": 0.98, "tensor": [[0.92, 0, 0], [0, 1.09, 0.16], [0, 0.08, 0.92]]}, {"site": "Mn", "mean": 1.76, "tensor": [[1.82, 0.18, 0], [0.09, 1.42, 0], [0, 0, 2.05]]}, {"site": "O1", "mean": -2.0, "tensor": [[-1.89, 0, -0.78], [0, -1.42, 0], [-0.68, 0, -2.68]]}, {"site": "O2", "mean": -1.9, "tensor": [[-2.05, 0.07, 0], [0.1, -2.22, 0], [0, 0, -1.43]]}]}, "structure": {"cell": {"a": 9.294, "b": 9.605, "c": 6.939}, "sites": [["K", "4a", 0, 0, 0.25], ["K", "4e", 0.25, 0.25, 0], ["Na", "8g", 0.3512, 0, 0.25], ["Mn", "8l", 0.1076, 0.7323, 0], ["O", "8h", 0, 0.3019, 0.25], ["O", "8l", 0.2216, 0.9152, 0]], "relaxed_in": "r²SCAN+U (U = 1.7 eV on Mn)", "starting_structure": "a calculated one from the Materials Project"}, "ground_state": {"method": "r²SCAN+U", "program": "dft", "energy_above_hull_meV_per_atom": 0, "magnetic_order": "antiferromagnetic"}, "run_times": {"this_property": ["HSE06 single point (20 atoms, 3×3×3 k-mesh, spin-polarised): 44 s on 16 vCPUs (AMD EPYC).", "HSE06 DFPT permittivity and Born charges with their ground state (20 atoms, 3×3×3 k-mesh, further k-points of its own for the field's response, spin-polarised): 5.0 min on 32 vCPUs (AMD EPYC).", "Together these used 2.9 vCPU-hours."]}}